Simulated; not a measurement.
{"formula": "Nb2SiS10", "space_group": "P2_12_12", "property": "relaxed structure and formation energy", "method": {"name": "r²SCAN+rVV10", "program": "dft", "known_error": "On layered crystals in our tests, it missed measured formation enthalpies by 0.08 eV per atom and volumes by 1.9% on average. Its competing phases and elements may have used any of our builds. Put on one zero, their energies agreed within 0.13 meV per atom in nine of ten, but about one magnetic run in fifty ended in another state."}, "notes": ["A learned potential took the relaxation's first steps, and DFT finished it. No distortion of lower symmetry was looked for, except any that an order of spins or orbitals brings, so the crystal may be unstable against one.", "The hull is built from a list of measured and predicted phases of these elements, in the same method. Most of those were relaxed by a learned potential and then loosely by DFT, which in a few left the potential's cell as it was.", "In our tests the cohesive energies of 22 transition metals missed by 0.4 eV per atom on average, and a compound carries its elements' errors in proportion.", "A label such as Nb1 counts that element's sites, in the structure's order.", "The formation energy is relative to bcc Nb, diamond Si and orthorhombic S₈.", "Our list of phases has no other structure of this formula, so none was compared.", "r²SCAN+rVV10 can choose the wrong magnetic order, or give one to a crystal that really has none."], "caution": "Some of these results are doubtful; see the notes after them.", "structure": {"cell": {"a": 13.152, "b": 13.803, "c": 7.051}, "sites": [["Nb", "4c", 0.0779, 0.2424, 0.4249], ["Nb", "4c", 0.2016, 0.7488, 0.4278], ["Si", "4c", 0.0587, 0.6539, 0.1054], ["S", "4c", 0.0581, 0.6211, 0.4027], ["S", "4c", 0.0628, 0.818, 0.65], ["S", "4c", 0.066, 0.8805, 0.3854], ["S", "4c", 0.0726, 0.5304, 0.9256], ["S", "4c", 0.071, 0.2618, 0.0671], ["S", "4c", 0.1507, 0.3513, 0.6747], ["S", "4c", 0.1728, 0.1106, 0.5929], ["S", "4c", 0.194, 0.7308, 0.0685], ["S", "4c", 0.2018, 0.3803, 0.4057], ["S", "4c", 0.2255, 0.1368, 0.3234]], "relaxed_in": "r²SCAN+rVV10", "before_relaxation": {"source": "a guess, made by putting other elements into another crystal's structure, and relaxing or resizing it with learned potentials", "space_group": "P2_12_12", "cell": {"a": 13.138, "b": 14.429, "c": 7.35}, "sites": [["Nb", "4c", 0.0818, 0.2485, 0.4323], ["Nb", "4c", 0.206, 0.7469, 0.4284], ["Si", "4c", 0.0583, 0.6506, 0.1277], ["S", "4c", 0.0597, 0.6234, 0.4135], ["S", "4c", 0.0641, 0.8149, 0.6371], ["S", "4c", 0.0641, 0.8688, 0.381], ["S", "4c", 0.0724, 0.5293, 0.9598], ["S", "4c", 0.0754, 0.2734, 0.0894], ["S", "4c", 0.1504, 0.3479, 0.6856], ["S", "4c", 0.1721, 0.1126, 0.5754], ["S", "4c", 0.1951, 0.7216, 0.0843], ["S", "4c", 0.2016, 0.3831, 0.4336], ["S", "4c", 0.2248, 0.1446, 0.3225]]}}, "values": {"formation_energy_eV_per_atom": -0.745, "energy_above_hull_meV_per_atom": 27, "cohesive_energy_eV_per_atom": 4.52, "band_gap_eV": 0.59, "gap_is_direct": false, "least_direct_gap_eV": 0.61, "density_g_per_cm3": 2.77, "volume_Å3_per_atom": 24.62, "magnetic_order": "antiferromagnetic", "kind_of_order_is_decided_in_this_method": true, "net_moment_μB_per_formula_unit": 0.0, "dimensions_of_bonding": 2, "is_polar": false, "nearest_neighbours_Å": {"S–S": 2.05, "Si–S": 2.08, "Nb–S": 2.5}, "neighbours": {"Nb1 and Nb2": "8 S at 2.50 to 2.60 Å and 1 Nb at 3.08 Å", "Si": "4 S at 2.08 to 2.14 Å [SiS₄ tetrahedron, angles 103 to 116°]", "S1": "1 Si at 2.14 Å and 2 Nb at 2.59 and 2.60 Å", "S2, S3, S6, S7, S9 and S10": "1 S at 2.05 to 2.06 Å and 2 Nb at 2.50 to 2.59 Å", "S4": "1 S at 2.09 Å and 1 Si at 2.13 Å (S–S–Si 104°)", "S5 and S8": "1 Si at 2.08 to 2.09 Å and 1 Nb at 2.54 to 2.55 Å (Si–S–Nb 88°)"}, "shortest_distances_of_other_pairs_Å": {"Nb–Si": 3.22}, "lowest_mixture_of_other_formulas": [{"formula": "NbS3", "space_group": "P2_1/m", "share_of_atoms": 0.615, "formation_energy_eV_per_atom": -0.973, "structure_is_from": "the Materials Project"}, {"formula": "SiS2", "space_group": "P2_1/c", "share_of_atoms": 0.231, "formation_energy_eV_per_atom": -0.753, "structure_is_from": "the Materials Project"}, {"formula": "S", "share_of_atoms": 0.154}], "energy_above_that_mixture_meV_per_atom": 27}, "notes_on_the_results": {"notes": ["Through its 8 S, each Nb shares faces with 2 Nb, and an edge with 1 Si. Through its 4 S, Si shares edges with 2 Nb.", "The strongest bonds, judged by their lengths, form layers, and the shortest contact between those is S–S at 3.21 Å.", "The SiS₂ in the mixture lies 7 meV per atom below a measured form, which is in space group Ibam (COD 1010272).", "The relaxed crystal is itself among the listed phases, one built by analogy with a form of Nb₂PS₁₀.", "The band gap is indirect, from the zone-boundary point k = (0.5, 0.5, 0) to the zone-boundary point k = (0.5, 0, 0.5). The least direct gap lies at a point near k = (0.39, 0.32, 0.01). Here k is in the reciprocal axes of the conventional cell.", "Where a spin is spread over several atoms, as here, the gap in r²SCAN+rVV10 was typically about half of HSE06's in our tests."]}, "run_times": {"relaxation_and_ground_state": ["The learned potential PET-MAD, first guess at the structure, which DFT may not use (52 atoms): 15 s on 4 vCPUs (AMD EPYC).", "r²SCAN+rVV10 single point, 56 runs: from 13 s (52 atoms, 12 k-points, light settings) to 53 s (104 atoms, 8 k-points, spin-polarised, light settings) on 16 vCPUs, summing to 29 min.", "r²SCAN+rVV10 relaxation, 4 runs (52 atoms, spin-polarised): from 52 s (32 k-points, 2 steps) to 2.2 min (16 k-points, 10 steps) on 16 vCPUs (AMD EPYC), summing to 6.2 min.", "r²SCAN+rVV10 single point with band energies, 3 runs (52 atoms, 32 k-points, spin-polarised): from 93 s (bands at 15 k-points) to 3.6 min (bands at 54 k-points) on 16 vCPUs (AMD EPYC), summing to 8.4 min.", "Together these used 12 vCPU-hours."]}}